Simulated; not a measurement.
{"material": "amorphous Hf₅₀Lu₃₈Al₁₂ oxynitride with 50% N", "nominal_atomic_percent": {"Al": 5.0, "Hf": 20.83, "Lu": 15.83, "N": 29.17, "O": 29.17}, "how_its_cells_were_made": "The learned potential PET-MAD-S 1.6 cooled 6 melts of about 99 atoms (starting temperature 4400 to 4500 K) at 97 to 300 K/ps, with its pressure corrected to DFT's, to 45% of their starting temperature, and then to 300 K in a few ps. VASP, in r²SCAN+rVV10 without spin, then relaxed each glass's atoms and volume at 0 K. Springs kept the hot anions from pairing. So fast a quench leaves more disorder than a real glass has, and the composition may really crystallise or unmix.", "cell": "Number 5 of 6. One cell's values scatter about the glass's.", "atoms_in_the_cell": {"Al": 5, "Hf": 20, "Lu": 15, "N": 28, "O": 28}, "structure": {"method": "A learned potential's quench, last relaxed in r²SCAN+rVV10 by our DFT code.", "cubic_cell_side_angstrom": 10.907, "positions_angstrom": {"Al": [[8.95, 1.23, 4.52], [8.39, 6.18, 0.85], [5.25, 0.74, 10.08], [2.94, 7.05, 8.24], [9.66, 6.0, 9.31]], "Hf": [[10.77, 3.29, 4.62], [2.64, 4.38, 3.24], [3.06, 1.27, 3.32], [1.0, 4.83, 7.76], [3.55, 10.01, 5.7], [4.43, 2.96, 1.05], [6.61, 6.27, 9.22], [2.36, 0.85, 10.51], [1.15, 9.56, 7.87], [1.99, 8.86, 2.41], [8.4, 4.66, 3.23], [7.47, 3.31, 10.34], [1.03, 1.73, 7.0], [1.94, 5.48, 0.15], [5.09, 10.28, 1.89], [6.6, 1.06, 7.26], [6.72, 6.95, 5.16], [0.07, 8.43, 10.64], [3.28, 8.62, 10.48], [0.02, 6.41, 2.32]], "Lu": [[5.03, 6.59, 1.55], [5.42, 3.6, 4.94], [5.48, 8.92, 7.79], [10.75, 0.31, 1.45], [8.76, 8.78, 2.81], [8.82, 8.34, 7.44], [4.21, 3.61, 8.46], [10.38, 3.47, 0.45], [6.43, 10.08, 4.9], [3.58, 6.91, 4.98], [8.23, 10.57, 9.98], [0.32, 10.19, 4.7], [7.7, 1.2, 1.81], [0.39, 6.95, 5.4], [8.6, 4.8, 6.89]], "N": [[10.23, 6.21, 7.44], [7.25, 4.85, 4.89], [8.95, 1.6, 0.13], [10.1, 6.56, 0.2], [4.43, 10.79, 3.94], [4.04, 8.58, 1.54], [8.71, 6.63, 2.61], [4.59, 7.41, 9.31], [1.81, 0.04, 6.17], [3.95, 2.14, 10.01], [9.14, 2.67, 3.43], [3.62, 4.91, 1.2], [1.47, 9.92, 0.47], [10.66, 3.52, 6.67], [4.25, 2.96, 3.13], [5.21, 8.35, 5.64], [0.91, 4.57, 1.72], [8.33, 4.68, 9.07], [3.65, 0.89, 1.4], [5.03, 0.01, 6.84], [1.68, 2.76, 4.12], [7.46, 10.08, 7.87], [6.99, 6.71, 7.18], [0.05, 8.34, 3.24], [6.38, 10.76, 0.33], [1.63, 7.97, 9.25], [1.65, 7.29, 1.05], [8.34, 4.33, 1.09]], "O": [[6.33, 2.63, 1.1], [9.43, 10.88, 3.35], [3.78, 4.81, 5.06], [5.31, 6.55, 3.58], [2.78, 5.33, 8.97], [2.09, 6.36, 6.7], [10.36, 1.18, 5.55], [1.19, 0.61, 8.7], [1.81, 6.2, 3.81], [2.38, 8.69, 4.5], [7.42, 1.09, 5.34], [2.3, 3.14, 7.51], [0.33, 4.6, 9.67], [9.43, 9.59, 0.75], [10.84, 8.83, 6.38], [6.63, 1.62, 9.22], [3.08, 8.71, 7.3], [5.75, 4.45, 9.8], [8.39, 7.4, 9.32], [5.64, 2.96, 6.95], [6.78, 6.72, 0.37], [3.95, 10.36, 9.72], [0.95, 1.88, 0.51], [8.06, 8.47, 4.97], [6.93, 10.09, 2.84], [10.25, 9.43, 8.95], [1.4, 10.87, 2.99], [10.25, 5.25, 4.22]]}}, "density": {"method": "The volume that VASP's r²SCAN+rVV10 gave after the learned potential's quench.", "known_error": "It was 4% from the measured density (root mean square) in 45 oxide glasses and dense films.", "g_per_cm3": 9.18}, "thermal_conductivity": {"method": "Calculated by the harmonic theory of Allen and Feldman, in r²SCAN+rVV10 without spin, by our plane-wave PAW DFT code. That relaxed the cell's atoms again at its volume, to 0.003 eV/Å, and found its force constants by perturbation theory, at 500 eV and Γ. They were interpolated to 4×4×4 wavevectors, with the long-ranged forces of the Born charges. A mode's diffusivity sums its couplings to the others by the heat flux, and we gave that sum's delta function a Gaussian's standard deviation of 1.2 meV, which is four spacings of the lower half of the modes. The modes have Bose–Einstein statistics, and the structure is frozen at every temperature. Anharmonicity, the long free paths of sound waves, any electrons' heat and a film's interfaces are left out.", "known_error": "It usually reads low, and it failed its check on films. For about 55 bulk oxide glasses at room temperature, it gave a median 0.8 of the measured value, and 0.65 to 1.1 for eight in ten. About a quarter of those were measured as diffusivities, which we multiplied by our own heat capacities. For 19 oxide and nitride films the median was 0.8 too, but that range was 0.5 to 1.6, and it predicted the changes between one laboratory's films no better than assuming none. In–Zn and In–Ga–Zn oxides read 0.45 to 0.75, and no oxide of Hf or Zr could be checked. Other temperatures are nearly unchecked, and the cold values can be much lower still, as Si₃N₄'s was at 100 K.", "at_300_k_w_per_m_k": 0.696, "along_x_y_and_z_at_300_k_w_per_m_k": [0.694, 0.683, 0.711], "by_temperature_w_per_m_k": {"100 K": 0.36, "150 K": 0.48, "200 K": 0.574, "250 K": 0.645, "300 K": 0.696, "400 K": 0.761, "500 K": 0.797, "600 K": 0.819}}, "dielectric_response": {"method": "Perturbation theory in r²SCAN+rVV10 by our DFT code, on a shifted 2×2×2 mesh, with the ions' part from the harmonic modes at Γ. One soft mode can dominate that part in a cell.", "known_error": "These weren't themselves checked against measurements. In 356 oxide cells both constants were a median 2% above those of a method in VASP, whose static constant erred by about 25% against measured oxides. That one was 1.6 to 1.8 times too high for five of nine films with much La or Zr, and only 0.4 to 0.6 of the four highest measured constants, those of Nb₂O₅, SrTa₂O₆, LaLuO₃ and a bismuth borate.", "electronic_dielectric_constant": 5.46, "static_dielectric_constant": 20.2, "mean_born_charges_e": {"Al": 2.78, "Hf": 4.55, "Lu": 3.65, "N": -3.14, "O": -2.56}}, "notes_on_the_results": {"remarks": ["1 of the 6 melts showed Bragg peaks at first, and ended amorphous only when cooled again, faster."]}, "run_times": ["r²SCAN+rVV10 relaxation, perturbation theory with a field and Allen–Feldman sums in our DFT code (96 atoms): 856 s on 16 vCPUs (AMD EPYC)."]}